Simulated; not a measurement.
{"material": "amorphous SiO₂/largely crystalline HfO₂ with an oxide layer of 50% La and 50% Mo", "family": "dipole layers between amorphous silica and largely crystalline hafnia", "design": {"dopant": "La", "codopant": "Mo", "share": 50}, "added_cations_1e14_per_cm2": {"La": 3.63, "Mo": 3.63}, "method": "Learned potentials made this structure. NEP89 quenched the two films, and PET-MAD relaxed them, and then, with every mass set to 25 u, melted the middle of the stack at 5000 K, held it at 3200 K for 4.5 ps, cooled it to 1400 K in 9 ps and then to 100 K, and relaxed it. r²SCAN at 500 eV (PAW, Γ point, dipole correction) then relaxed it for up to 12 steps, towards 0.12 eV/Å. Atoms tagged 0 stayed where the potentials put them, and those tagged 2 moved as one body. The undoped stacks' and crystalline oxides' values were calculated beforehand in the DFT code, with the same PAW files. A threshold shift is the vacuum step of a blank, which is the same stack with a layer of HfO₂, less this stack's.", "check_against_measurements": "This method missed its check: for six elements, differences between mean shifts were 0.32 V off, where 0.25 was allowed and predicting no change gives 0.44. That supports a large change's direction, and not its size. The other quantities are unchecked. No measured shift was compared for Mo.", "limits": "There is no silicon channel, gate metal or fixed charge, and the layer was put at the interface by hand. The potentials have no explicit long-range electrostatics. PET-MAD's energies favour large dipoles more than r²SCAN's do, so it probably exaggerates differences between layers. The slab's free faces can set its gap. The melt's height is fixed by an assumed volume for each oxide, which the added thickness mostly repeats.", "note": "This is one small glass. Its step scatters from glass to glass by 0.6 to 1.2 V, depending on the layer, so only the mean of many is a prediction. A state's shares are as the DFT code divides it among the atoms, and another division would give other shares.", "zero_of_the_shifts": "The blank only adds HfO₂ to HfO₂, which should shift nothing, yet its vacuum step lies 0.26 ± 0.05 V from that of the stack with no layer, for an unknown cause. So the zero of these shifts is unsure by about that much, and those from the blank were mostly more negative than the measured ones.", "threshold_shift_of_all_cells_V": {"mean": -0.446, "standard_error": 0.066, "cells": 127, "mean_from_the_stack_with_no_layer": -0.179}, "r2SCAN": {"vacuum_step_hafnia_less_silica_eV": -0.331, "slab_gap_eV": 2.127, "highest_filled_state_shares": {"Si": 0.0, "O": 0.95, "Hf": 0.05, "Mo": 0.0, "La": 0.0}, "lowest_empty_state_shares": {"Si": 0.0, "O": 0.39, "Hf": 0.02, "Mo": 0.58, "La": 0.02}, "threshold_shift_V": -1.51, "largest_force_left_eV_per_angstrom": 0.087, "dopants": {"La": {"effective_coordination_number": 5.46, "oxygen_bond_angstrom": 2.421, "share_of_its_oxygens_on_Si": 0.24, "share_of_its_oxygens_on_Hf": 0.44}, "Mo": {"effective_coordination_number": 4.0, "oxygen_bond_angstrom": 1.787, "share_of_its_oxygens_on_Si": 0.12, "share_of_its_oxygens_on_Hf": 0.35}}, "Si_O_Si_bridges": 45, "oxygens_on_one_Si": 6, "O_O_bonds": 0}, "structure_from_the_learned_potentials": {"cell_angstrom": [10.5, 10.5, 30.0], "elements": "Si O O O O Si Si O O O Si O Si O O Si Si O Si Si O O O O O O O Si O O Si O O O O O O O Si O Si Si O O Si O Si O O O O Si O O O O Si O O O Si O O Si O O Si O O Si Si Si O O O O Hf O O Hf Hf O O O O O Hf O O O O O Hf O O O Hf O O O O O O Hf O O Hf Hf Hf O O O O O Hf O O Hf Hf Hf O O Hf O O Hf O O O O Hf Hf O O Hf O Hf O Hf Hf O Hf Hf O O O O O Mo O La La O O O O O Mo O La O Mo O O O O La O Mo O", "tags": "11111010010010001101010101001101001111001001101010010010000111100101101111211121121112111212112221221111212212122111111222222121212211222212222211111111111111111111111111", "positions_angstrom": [[7.766, 0.912, 11.667], [8.439, 10.011, 11.888], [3.371, 9.891, 10.854], [9.998, 7.935, 12.531], [7.162, 3.851, 9.948], [1.683, 9.349, 5.814], [9.169, 6.804, 9.53], [3.358, 4.165, 8.41], [4.925, 0.256, 5.572], [9.683, 0.98, 16.527], [9.61, 0.079, 5.999], [5.833, 0.377, 8.039], [2.532, 2.243, 13.149], [0.012, 7.313, 8.691], [5.95, 8.423, 5.242], [5.747, 9.278, 8.309], [7.75, 2.382, 9.81], [1.959, 3.713, 12.579], [7.364, 8.308, 6.087], [5.409, 1.01, 13.39], [2.105, 6.207, 7.658], [10.057, 5.577, 13.925], [8.967, 1.576, 5.821], [3.63, 8.881, 14.309], [4.511, 8.769, 7.363], [5.64, 9.035, 9.897], [7.072, 8.589, 7.67], [4.584, 9.181, 5.769], [8.838, 2.081, 11.089], [1.915, 1.243, 12.006], [1.116, 0.447, 8.119], [6.984, 1.443, 13.01], [8.209, 4.13, 6.511], [3.106, 8.949, 5.091], [7.371, 7.817, 12.843], [3.928, 5.231, 11.842], [6.791, 1.163, 10.374], [5.378, 10.107, 12.49], [8.014, 2.541, 6.743], [8.266, 6.064, 8.411], [8.556, 8.386, 11.935], [0.682, 6.831, 7.286], [0.907, 7.991, 6.208], [1.634, 6.37, 12.553], [4.76, 9.237, 11.247], [1.533, 2.036, 8.104], [0.333, 6.867, 13.42], [8.243, 2.182, 8.315], [1.753, 5.117, 10.27], [2.145, 10.183, 7.126], [6.48, 2.259, 6.335], [2.468, 0.692, 10.594], [10.131, 0.107, 7.556], [10.202, 5.732, 6.63], [6.289, 6.044, 10.81], [7.892, 6.78, 5.917], [8.597, 5.654, 6.861], [3.987, 2.076, 7.144], [8.492, 9.428, 5.679], [9.04, 5.625, 10.701], [2.31, 5.108, 11.829], [3.898, 6.444, 9.565], [8.234, 2.622, 15.097], [5.31, 1.259, 6.776], [0.48, 10.253, 5.12], [3.346, 1.833, 9.794], [3.064, 2.584, 8.342], [1.252, 0.095, 9.688], [4.594, 7.734, 11.836], [2.675, 5.5, 8.977], [4.727, 6.347, 10.968], [7.515, 5.01, 11.054], [0.927, 7.741, 14.677], [6.352, 7.166, 17.003], [2.006, 9.303, 23.095], [7.171, 0.228, 21.061], [8.901, 1.439, 20.754], [5.493, 0.694, 14.944], [9.004, 9.303, 23.094], [3.663, 9.376, 19.659], [1.986, 1.635, 20.724], [3.756, 8.977, 24.908], [3.708, 7.992, 21.166], [3.773, 0.2, 21.198], [8.45, 2.627, 19.084], [2.002, 1.33, 22.894], [8.595, 2.869, 17.152], [2.012, 8.246, 19.27], [5.522, 3.049, 19.279], [5.505, 4.051, 23.094], [7.181, 4.34, 17.304], [9.006, 4.055, 23.097], [5.509, 1.606, 20.759], [7.845, 9.703, 15.103], [3.755, 1.284, 24.848], [0.254, 6.536, 24.858], [3.757, 10.416, 23.377], [2.013, 5.464, 19.264], [7.256, 6.535, 24.853], [2.006, 4.055, 23.092], [9.017, 5.219, 19.37], [4.973, 9.532, 16.777], [2.142, 2.971, 18.999], [5.533, 6.947, 20.798], [0.258, 3.725, 24.907], [7.351, 7.895, 20.761], [5.505, 7.83, 24.484], [0.254, 10.418, 23.378], [7.19, 4.195, 19.753], [7.254, 3.725, 24.909], [0.316, 5.424, 21.207], [0.254, 8.978, 24.907], [9.003, 1.331, 22.897], [7.649, 4.402, 12.507], [2.012, 6.814, 20.809], [7.212, 2.755, 21.196], [5.645, 5.579, 19.296], [0.382, 4.258, 19.392], [9.073, 6.784, 20.741], [9.004, 7.831, 24.484], [9.006, 6.582, 22.9], [3.757, 6.535, 24.856], [5.505, 2.579, 24.483], [5.503, 1.33, 22.897], [0.255, 1.285, 24.85], [3.803, 4.238, 19.492], [7.253, 8.976, 24.908], [3.71, 2.732, 20.97], [5.503, 6.578, 22.9], [0.279, 7.972, 21.174], [9.005, 2.58, 24.483], [2.004, 7.832, 24.487], [7.091, 1.183, 17.054], [7.259, 5.473, 21.309], [0.256, 5.17, 23.384], [5.506, 9.301, 23.092], [3.756, 5.168, 23.382], [7.256, 1.284, 24.854], [0.302, 9.36, 19.698], [7.256, 5.167, 23.382], [2.004, 6.582, 22.903], [2.005, 2.58, 24.479], [7.256, 10.418, 23.38], [3.755, 3.726, 24.907], [10.421, 3.552, 17.424], [5.624, 5.583, 15.104], [1.902, 9.858, 16.468], [9.257, 0.142, 19.236], [2.418, 8.458, 15.514], [8.575, 8.069, 10.323], [5.936, 8.076, 14.524], [1.621, 1.731, 16.913], [3.174, 7.283, 16.484], [5.272, 8.302, 19.266], [4.223, 4.797, 17.383], [4.178, 2.008, 13.041], [1.903, 2.094, 14.598], [5.314, 0.728, 16.969], [9.743, 0.852, 13.745], [7.377, 9.218, 18.85], [1.948, 0.289, 19.196], [8.654, 0.764, 15.06], [0.281, 0.209, 21.28], [9.386, 8.009, 19.064], [0.181, 2.695, 20.661], [5.163, 0.448, 18.918], [9.548, 3.56, 13.209], [3.783, 5.443, 21.172], [5.768, 5.497, 16.836], [4.003, 1.874, 16.851]]}, "structure_after_r2SCAN": {"cell_angstrom": [10.5, 10.5, 30.0], "elements": "Si O O O O Si Si O O O Si O Si O O Si Si O Si Si O O O O O O O Si O O Si O O O O O O O Si O Si Si O O Si O Si O O O O Si O O O O Si O O O Si O O Si O O Si O O Si Si Si O O O O Hf O O Hf Hf O O O O O Hf O O O O O Hf O O O Hf O O O O O O Hf O O Hf Hf Hf O O O O O Hf O O Hf Hf Hf O O Hf O O Hf O O O O Hf Hf O O Hf O Hf O Hf Hf O Hf Hf O O O O O Mo O La La O O O O O Mo O La O Mo O O O O La O Mo O", "tags": "11111010010010001101010101001101001111001001101010010010000111100101101111211121121112111212112221221111212212122111111222222121212211222212222211111111111111111111111111", "positions_angstrom": [[7.886, 0.94, 11.646], [8.595, 10.058, 11.847], [3.426, 9.898, 10.841], [10.119, 7.989, 12.504], [7.126, 3.857, 9.911], [1.683, 9.349, 5.814], [9.176, 6.799, 9.532], [3.358, 4.165, 8.41], [4.925, 0.256, 5.572], [9.898, 1.171, 16.39], [9.61, 0.079, 5.999], [5.833, 0.377, 8.039], [2.65, 2.255, 13.109], [0.012, 7.313, 8.691], [5.95, 8.423, 5.242], [5.747, 9.278, 8.309], [7.752, 2.4, 9.803], [2.032, 3.713, 12.556], [7.364, 8.308, 6.087], [5.518, 1.065, 13.334], [2.105, 6.207, 7.658], [10.104, 5.691, 13.948], [8.967, 1.576, 5.821], [3.794, 8.957, 14.324], [4.511, 8.769, 7.363], [5.679, 9.034, 9.891], [7.072, 8.589, 7.67], [4.584, 9.181, 5.769], [8.893, 2.148, 11.031], [1.987, 1.24, 12.005], [1.116, 0.447, 8.119], [7.104, 1.481, 12.98], [8.209, 4.13, 6.511], [3.106, 8.949, 5.091], [7.473, 7.893, 12.847], [3.985, 5.237, 11.797], [6.854, 1.156, 10.385], [5.474, 10.149, 12.453], [8.014, 2.541, 6.743], [8.266, 6.064, 8.411], [8.661, 8.432, 11.937], [0.682, 6.831, 7.286], [0.907, 7.991, 6.208], [1.703, 6.368, 12.555], [4.818, 9.257, 11.252], [1.533, 2.036, 8.104], [0.438, 6.939, 13.429], [8.243, 2.182, 8.315], [1.766, 5.116, 10.275], [2.145, 10.183, 7.126], [6.48, 2.259, 6.335], [2.505, 0.682, 10.588], [10.131, 0.107, 7.556], [10.202, 5.732, 6.63], [6.303, 6.099, 10.723], [7.892, 6.78, 5.917], [8.597, 5.654, 6.861], [3.987, 2.076, 7.144], [8.492, 9.428, 5.679], [9.038, 5.596, 10.683], [2.371, 5.113, 11.821], [3.888, 6.467, 9.546], [8.367, 2.817, 15.032], [5.31, 1.259, 6.776], [0.48, 10.253, 5.12], [3.363, 1.831, 9.779], [3.064, 2.584, 8.342], [1.282, 0.087, 9.684], [4.618, 7.755, 11.819], [2.675, 5.5, 8.977], [4.743, 6.388, 10.936], [7.48, 5.028, 11.003], [1.079, 7.801, 14.664], [6.619, 7.372, 16.994], [2.285, 9.504, 23.02], [7.45, 0.422, 20.975], [9.178, 1.62, 20.674], [5.608, 0.786, 14.888], [9.283, 9.504, 23.019], [3.94, 9.553, 19.613], [2.259, 1.818, 20.659], [4.035, 9.178, 24.833], [3.979, 8.186, 21.109], [4.049, 0.399, 21.128], [8.668, 2.765, 18.987], [2.28, 1.531, 22.819], [8.848, 3.057, 17.082], [2.294, 8.424, 19.21], [5.792, 3.241, 19.229], [5.784, 4.252, 23.019], [7.449, 4.544, 17.257], [9.285, 4.256, 23.022], [5.791, 1.805, 20.706], [8.059, 9.866, 15.032], [4.034, 1.485, 24.773], [0.533, 6.737, 24.784], [4.036, 10.617, 23.302], [2.285, 5.651, 19.193], [7.534, 6.736, 24.778], [2.285, 4.256, 23.017], [9.294, 5.381, 19.296], [5.212, 9.676, 16.767], [2.407, 3.152, 18.95], [5.813, 7.134, 20.727], [0.537, 3.926, 24.832], [7.638, 8.082, 20.691], [5.784, 8.032, 24.409], [0.533, 10.619, 23.303], [7.463, 4.379, 19.686], [7.533, 3.926, 24.834], [0.595, 5.608, 21.127], [0.533, 9.18, 24.832], [9.282, 1.532, 22.822], [7.584, 4.423, 12.457], [2.29, 7.0, 20.739], [7.503, 2.953, 21.136], [5.94, 5.782, 19.191], [0.663, 4.44, 19.32], [9.352, 6.962, 20.663], [9.283, 8.032, 24.41], [9.285, 6.783, 22.825], [4.035, 6.736, 24.781], [5.783, 2.78, 24.408], [5.782, 1.531, 22.822], [0.534, 1.486, 24.775], [4.062, 4.41, 19.429], [7.532, 9.177, 24.833], [3.98, 2.924, 20.91], [5.782, 6.779, 22.825], [0.552, 8.157, 21.108], [9.284, 2.781, 24.408], [2.283, 8.033, 24.413], [7.318, 1.359, 16.936], [7.526, 5.666, 21.228], [0.534, 5.371, 23.31], [5.785, 9.502, 23.017], [4.035, 5.37, 23.308], [7.535, 1.485, 24.78], [0.581, 9.529, 19.63], [7.534, 5.368, 23.307], [2.283, 6.783, 22.828], [2.284, 2.781, 24.405], [7.535, 10.619, 23.306], [4.034, 3.927, 24.833], [10.682, 3.687, 17.367], [5.848, 5.797, 15.122], [2.027, 9.946, 16.434], [9.558, 0.328, 19.147], [2.561, 8.54, 15.505], [8.62, 8.066, 10.334], [6.135, 8.273, 14.623], [1.841, 1.849, 16.892], [3.314, 7.4, 16.515], [5.55, 8.497, 19.221], [4.482, 4.95, 17.349], [4.295, 2.055, 12.93], [2.114, 2.099, 14.586], [5.545, 0.88, 16.938], [9.832, 1.111, 13.615], [7.666, 9.393, 18.787], [2.229, 0.472, 19.123], [8.8, 0.966, 14.982], [0.564, 0.395, 21.2], [9.673, 8.174, 18.993], [0.436, 2.876, 20.574], [5.454, 0.638, 18.863], [9.568, 3.724, 13.106], [4.076, 5.641, 21.087], [6.027, 5.69, 16.852], [4.216, 2.004, 16.838]]}, "run_times": ["melt and quench of 2 cells with the learned potential PET-MAD, 64 runs (170 atoms): 2,538 to 6,444 s each on 4 vCPUs (AMD EPYC, Intel Xeon).", "r²SCAN relaxation, 128 runs (170 atoms): 143 to 1,009 s each on 16 vCPUs (AMD EPYC, Intel Xeon).", "HSE06 single point, 4 runs (170 atoms): 505 to 1,265 s each on 16 vCPUs (AMD EPYC, Intel Xeon)."]}